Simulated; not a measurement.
{"material": "amorphous Si₀.₈La₀.₂O₁.₉ on Ge", "family": "amorphous insulators on silicon, germanium and other cubic channels", "design": {"channel": "Ge", "host": "Si", "guest": "La", "share": 0.2, "nitrogen": 0}, "what": "one periodic stack of amorphous Si₀.₈La₀.₂O₁.₉ and Ge(001), with two interfaces", "formula": "La10Ge88O111Si40", "method": "A stack is periodic, with two abrupt interfaces on Ge(001), and has no native oxide, interlayer, hydrogen or fixed charge. The insulator has just enough extra anions to take the electrons of the faces' cut bonds. The insulator was melted and quenched between the faces by the learned potential PET-MAD, with every mass set to 25 u, under restraints that keep the channel whole, its back bonds free of anions, the anions apart and the film unpolarised. Then r²SCAN relaxed it for up to about eight steps at one k-point, with the channel's inner planes held, and lined up the two sides by the potentials at their atoms. The insulator's edges are medians over 6 cells of the glass alone, which PET-MAD quenched and r²SCAN relaxed. They are from PBE0 with 1/ε∞ of exact exchange, in one snapshot of PET-MAD's zero-point and 300 K vibrations. The channel's edges are HSE06's at r²SCAN's lattice, with the valence edge raised as spin–orbit coupling raises r²SCAN's. The code is our DFT code, but for the channel's lattice and spin–orbit shift and the glass's ε∞, which are VASP's.", "check_against_measurements": {"summary": "This method failed its check, against internal photoemission from one group on 12 channels and photoemission from seven groups on silicon. Between channels, a change in the insulator's conduction edge over the channel's valence edge was 0.68 eV off (root mean square), where 0.5 was allowed and predicting no change gives 0.70. A change of insulator was 0.69 eV off for electrons, against 0.64, and 0.87 for holes, against 0.92. Without silica, both were about twice as far off as predicting no change. Against internal photoemission, the conduction edges of insulators other than silica lay 0.5 eV too low on silicon, on average, and 0.5 eV too high on germanium. Barriers for holes were 0.7 eV too high on average, and Al₂O₃'s and HfO₂'s on silicon 0.9 to 2.3 eV too high. Nine of the alloy channels weren't compared, SiGe among them. The channel's gap, which the barrier for electrons subtracts, is unchecked, as are the density, the permittivity and the bonds.", "properties": {}}, "caveats": ["The potential feels no long-range field, and it sets where the ions near the interface end up, and so the interface's dipole. Melting eight pairs again in r²SCAN moved their mean barriers by up to 0.7 eV, and the standard errors leave that out.", "A stack has a gap if r²SCAN gives it over 0.3 eV at its one k-point. The others are averaged in, and the mean is unsound if they are the majority.", "By our own rule, a cell is partly crystallised if its cations' strongest Bragg peak is over half a perfect crystal's. Glassy ones have 0.15 to 0.4 of it, and some lie between.", "The hybrid's gaps of these glasses can miss those of real films by about 2 eV either way. Silica's is 9.9 eV against a measured 8.9 (Afanas'ev and Stesmans, 2000)."], "this_stack": {"electron_barrier_ev": 4.422, "hole_barrier_ev": 3.13, "r2scan_gap_at_one_k_point_ev": 0.612}, "mean_of_all_stacks": {"electron_barrier_ev": 4.146, "hole_barrier_ev": 3.404, "percent_with_a_gap": 70.0}, "partly_crystallised": false, "strongest_bragg_peak_of_the_cations": 0.158, "mean_atom_of_the_channel_faces": {"bonds_to_insulator_anions": 2.0, "bonds_to_insulator_cations": 0.0, "bonds_along_the_face": 0.0, "share_with_under_four_bonds": 0.125}, "largest_force_left_ev_angstrom": 0.32, "quench_ps": 13.8, "structure_from_learned_potential": {"lattice_angstrom": [[11.361, 0.0, 0.0], [0.0, 11.361, 0.0], [0.0, 0.0, 35.373]], "sites_fractional": [["Ge", 0.9771, 0.9804, 0.4135], ["Ge", 0.2795, 0.2572, 0.399], ["Ge", 0.989, 0.4961, 0.3887], ["Ge", 0.2665, 0.7786, 0.3895], ["Ge", 0.4505, 0.9755, 0.4301], ["Ge", 0.7522, 0.283, 0.4096], ["Ge", 0.4257, 0.4939, 0.4097], ["Ge", 0.7398, 0.7448, 0.4009], ["Ge", 0.1329, 0.3668, 0.3588], ["Ge", 0.3919, 0.1036, 0.3659], ["Ge", 0.1063, 0.8915, 0.3622], ["Ge", 0.3844, 0.629, 0.3572], ["Ge", 0.6141, 0.3944, 0.3656], ["Ge", 0.8759, 0.1302, 0.3687], ["Ge", 0.6189, 0.9003, 0.3682], ["Ge", 0.8583, 0.627, 0.3555], ["Ge", 0.9971, 0.2454, 0.3224], ["Ge", 0.2533, 0.9996, 0.323], ["Ge", 0.9992, 0.7511, 0.3213], ["Ge", 0.2519, 0.5016, 0.3203], ["Ge", 0.5081, 0.248, 0.3245], ["Ge", 0.7523, 0.0074, 0.3244], ["Ge", 0.5148, 0.7623, 0.3224], ["Ge", 0.7416, 0.4925, 0.3192], ["Ge", 0.125, 0.125, 0.281], ["Ge", 0.375, 0.375, 0.281], ["Ge", 0.125, 0.625, 0.281], ["Ge", 0.375, 0.875, 0.281], ["Ge", 0.625, 0.125, 0.281], ["Ge", 0.875, 0.375, 0.281], ["Ge", 0.625, 0.625, 0.281], ["Ge", 0.875, 0.875, 0.281], ["Ge", 0.0, 0.0, 0.2409], ["Ge", 0.25, 0.25, 0.2409], ["Ge", 0.0, 0.5, 0.2409], ["Ge", 0.25, 0.75, 0.2409], ["Ge", 0.5, 0.0, 0.2409], ["Ge", 0.75, 0.25, 0.2409], ["Ge", 0.5, 0.5, 0.2409], ["Ge", 0.75, 0.75, 0.2409], ["Ge", 0.125, 0.375, 0.2007], ["Ge", 0.375, 0.125, 0.2007], ["Ge", 0.125, 0.875, 0.2007], ["Ge", 0.375, 0.625, 0.2007], ["Ge", 0.625, 0.375, 0.2007], ["Ge", 0.875, 0.125, 0.2007], ["Ge", 0.625, 0.875, 0.2007], ["Ge", 0.875, 0.625, 0.2007], ["Ge", 0.0, 0.25, 0.1606], ["Ge", 0.25, 0.0, 0.1606], ["Ge", 0.0, 0.75, 0.1606], ["Ge", 0.25, 0.5, 0.1606], ["Ge", 0.5, 0.25, 0.1606], ["Ge", 0.75, 0.0, 0.1606], ["Ge", 0.5, 0.75, 0.1606], ["Ge", 0.75, 0.5, 0.1606], ["Ge", 0.125, 0.125, 0.1204], ["Ge", 0.375, 0.375, 0.1204], ["Ge", 0.125, 0.625, 0.1204], ["Ge", 0.375, 0.875, 0.1204], ["Ge", 0.625, 0.125, 0.1204], ["Ge", 0.875, 0.375, 0.1204], ["Ge", 0.625, 0.625, 0.1204], ["Ge", 0.875, 0.875, 0.1204], ["Ge", 0.0062, 0.9969, 0.0795], ["Ge", 0.2534, 0.2459, 0.077], ["Ge", 0.0049, 0.4981, 0.0785], ["Ge", 0.2557, 0.7419, 0.0828], ["Ge", 0.5011, 0.0044, 0.0792], ["Ge", 0.7484, 0.2553, 0.0824], ["Ge", 0.5019, 0.4984, 0.0788], ["Ge", 0.7567, 0.747, 0.0796], ["Ge", 0.1296, 0.372, 0.0366], ["Ge", 0.3864, 0.1304, 0.0342], ["Ge", 0.1453, 0.8697, 0.0427], ["Ge", 0.3712, 0.6193, 0.0401], ["Ge", 0.6395, 0.3851, 0.0393], ["Ge", 0.8793, 0.1361, 0.0455], ["Ge", 0.635, 0.8789, 0.0427], ["Ge", 0.8913, 0.6339, 0.0376], ["Ge", 0.971, 0.2738, 0.0008], ["Ge", 0.2879, 0.9649, 0.0006], ["Ge", 0.053, 0.7288, 0.9988], ["Ge", 0.2419, 0.5059, 0.9952], ["Ge", 0.5482, 0.2383, 0.9989], ["Ge", 0.7524, 0.0208, 0.0059], ["Ge", 0.4924, 0.7635, 0.0086], ["Ge", 0.7809, 0.499, 0.997], ["O", 0.5298, 0.8817, 0.5384], ["O", 0.2653, 0.2581, 0.448], ["O", 0.3935, 0.8593, 0.9838], ["O", 0.306, 0.9015, 0.5519], ["O", 0.1396, 0.6035, 0.6791], ["Si", 0.7602, 0.6718, 0.7795], ["O", 0.001, 0.0132, 0.504], ["O", 0.1928, 0.9906, 0.9621], ["La", 0.2323, 0.2887, 0.6042], ["O", 0.7176, 0.2379, 0.6556], ["O", 0.6641, 0.3019, 0.8875], ["O", 0.0455, 0.7482, 0.6307], ["O", 0.9946, 0.1825, 0.9614], ["O", 0.6106, 0.4161, 0.6238], ["Si", 0.795, 0.5694, 0.6997], ["O", 0.9397, 0.2555, 0.6911], ["O", 0.412, 0.2405, 0.5085], ["Si", 0.4204, 0.5649, 0.557], ["O", 0.3048, 0.0987, 0.631], ["O", 0.1573, 0.1954, 0.7218], ["O", 0.8989, 0.6891, 0.8826], ["O", 0.6131, 0.6653, 0.4177], ["Si", 0.4503, 0.6108, 0.8914], ["O", 0.5065, 0.6492, 0.8508], ["Si", 0.9174, 0.0847, 0.9382], ["O", 0.4926, 0.2106, 0.816], ["Si", 0.5813, 0.6169, 0.4604], ["O", 0.8725, 0.701, 0.8063], ["O", 0.6407, 0.0747, 0.7786], ["O", 0.8894, 0.3946, 0.979], ["O", 0.4105, 0.9804, 0.6827], ["O", 0.8915, 0.4329, 0.4945], ["O", 0.7066, 0.5906, 0.4808], ["O", 0.2973, 0.5593, 0.534], ["O", 0.0756, 0.5196, 0.5301], ["O", 0.5641, 0.9314, 0.4619], ["O", 0.8087, 0.1737, 0.8392], ["O", 0.2921, 0.5066, 0.7246], ["Si", 0.3505, 0.9659, 0.6407], ["La", 0.3406, 0.1914, 0.6966], ["O", 0.0358, 0.5655, 0.8448], ["Si", 0.0673, 0.1101, 0.4803], ["O", 0.1929, 0.1367, 0.5034], ["O", 0.6752, 0.2631, 0.574], ["O", 0.3634, 0.8462, 0.4212], ["O", 0.3672, 0.0555, 0.4627], ["Si", 0.7082, 0.3137, 0.6148], ["O", 0.1737, 0.6502, 0.4792], ["Si", 0.5308, 0.5668, 0.8147], ["Si", 0.9658, 0.6912, 0.8423], ["Si", 0.0782, 0.2897, 0.6992], ["O", 0.7647, 0.5744, 0.9515], ["O", 0.5638, 0.3135, 0.956], ["La", 0.8992, 0.8673, 0.7336], ["La", 0.5411, 0.9, 0.7288], ["O", 0.4328, 0.5851, 0.7813], ["O", 0.0468, 0.8859, 0.6886], ["O", 0.1728, 0.3768, 0.8997], ["O", 0.3365, 0.8085, 0.8451], ["O", 0.7877, 0.4302, 0.6941], ["O", 0.7412, 0.2296, 0.7285], ["O", 0.1272, 0.6021, 0.9767], ["O", 0.8421, 0.3638, 0.6186], ["O", 0.2838, 0.5195, 0.4289], ["O", 0.4342, 0.7002, 0.5719], ["O", 0.9015, 0.6634, 0.5101], ["Si", 0.1086, 0.9117, 0.9345], ["O", 0.125, 0.6446, 0.7489], ["O", 0.3581, 0.8506, 0.7691], ["O", 0.0719, 0.6047, 0.4145], ["O", 0.2373, 0.8745, 0.6501], ["O", 0.2977, 0.3419, 0.8246], ["Si", 0.8, 0.2877, 0.6902], ["La", 0.5972, 0.3302, 0.5154], ["O", 0.9058, 0.6354, 0.6789], ["Si", 0.1737, 0.6232, 0.5251], ["O", 0.5588, 0.119, 0.9129], ["O", 0.9912, 0.0206, 0.8274], ["O", 0.5243, 0.5078, 0.7185], ["O", 0.0135, 0.5178, 0.624], ["O", 0.2172, 0.9724, 0.8164], ["O", 0.5844, 0.6644, 0.9837], ["O", 0.4672, 0.732, 0.7039], ["O", 0.74, 0.9948, 0.7172], ["O", 0.7121, 0.7936, 0.7619], ["O", 0.4359, 0.0916, 0.7501], ["O", 0.8272, 0.1486, 0.9099], ["Si", 0.7445, 0.1011, 0.7475], ["O", 0.5083, 0.4966, 0.4528], ["Si", 0.5349, 0.6177, 0.6887], ["Si", 0.9192, 0.1346, 0.8114], ["La", 0.1113, 0.9255, 0.5513], ["O", 0.1333, 0.7325, 0.5485], ["O", 0.0748, 0.4182, 0.7227], ["La", 0.9604, 0.5237, 0.9106], ["O", 0.6597, 0.7842, 0.9234], ["O", 0.8376, 0.9967, 0.9647], ["O", 0.6777, 0.6387, 0.685], ["O", 0.3517, 0.5122, 0.8863], ["O", 0.6384, 0.1144, 0.9907], ["O", 0.0575, 0.9726, 0.6133], ["Si", 0.4729, 0.4434, 0.6309], ["Si", 0.5026, 0.0975, 0.7896], ["O", 0.3838, 0.7204, 0.911], ["O", 0.9068, 0.3879, 0.4216], ["O", 0.7175, 0.8126, 0.5024], ["O", 0.7015, 0.2714, 0.4547], ["Si", 0.4147, 0.4915, 0.7467], ["O", 0.5205, 0.4302, 0.8265], ["Si", 0.0829, 0.9217, 0.8121], ["O", 0.1897, 0.8505, 0.9028], ["O", 0.5127, 0.7177, 0.4842], ["La", 0.2213, 0.8045, 0.7229], ["O", 0.4085, 0.9444, 0.8998], ["O", 0.4103, 0.347, 0.3953], ["Si", 0.9361, 0.5316, 0.5248], ["O", 0.1544, 0.3083, 0.6607], ["O", 0.0123, 0.0013, 0.9167], ["Si", 0.4231, 0.8448, 0.568], ["O", 0.5604, 0.5698, 0.9172], ["O", 0.8338, 0.7455, 0.4417], ["Si", 0.7935, 0.7065, 0.4842], ["Si", 0.3266, 0.8356, 0.8905], ["Si", 0.5486, 0.2587, 0.913], ["O", 0.4021, 0.3378, 0.651], ["O", 0.4139, 0.3033, 0.9027], ["Si", 0.1515, 0.5379, 0.7208], ["La", 0.1088, 0.3776, 0.8344], ["Si", 0.6453, 0.6576, 0.9416], ["O", 0.4399, 0.9016, 0.6109], ["O", 0.6619, 0.5939, 0.8002], ["O", 0.0974, 0.4303, 0.4598], ["O", 0.422, 0.3573, 0.7627], ["O", 0.0556, 0.8017, 0.8354], ["O", 0.0682, 0.8934, 0.7672], ["Si", 0.5769, 0.841, 0.4977], ["O", 0.8169, 0.599, 0.744], ["O", 0.3942, 0.4678, 0.5922], ["Si", 0.318, 0.1755, 0.4822], ["O", 0.5281, 0.5069, 0.5347], ["O", 0.8781, 0.4971, 0.5643], ["O", 0.8933, 0.3583, 0.8802], ["Si", 0.7978, 0.2528, 0.8787], ["O", 0.3129, 0.4353, 0.9572], ["Si", 0.4273, 0.335, 0.8094], ["Si", 0.9509, 0.4214, 0.5964], ["Si", 0.9718, 0.3654, 0.464], ["O", 0.9899, 0.231, 0.4746], ["Si", 0.0908, 0.8796, 0.6444], ["Si", 0.3423, 0.9034, 0.8111], ["Si", 0.0244, 0.6255, 0.6521], ["La", 0.5975, 0.949, 0.8898], ["O", 0.0011, 0.2442, 0.8045], ["O", 0.0335, 0.8091, 0.9565], ["O", 0.0513, 0.3316, 0.5836], ["O", 0.4637, 0.9851, 0.8169], ["O", 0.8655, 0.0782, 0.7714], ["O", 0.0927, 0.065, 0.4366], ["Si", 0.1603, 0.5524, 0.447], ["O", 0.4735, 0.5725, 0.6506], ["Si", 0.3082, 0.3996, 0.9112]]}, "structure_after_r2scan": {"lattice_angstrom": [[11.361, 0.0, 0.0], [0.0, 11.361, 0.0], [0.0, 0.0, 35.373]], "sites_fractional": [["Ge", 0.9714, 0.9984, 0.4209], ["Ge", 0.281, 0.2752, 0.3976], ["Ge", 0.9704, 0.497, 0.3869], ["Ge", 0.2517, 0.7969, 0.3861], ["Ge", 0.4101, 0.9969, 0.4336], ["Ge", 0.7469, 0.2792, 0.4114], ["Ge", 0.3984, 0.5175, 0.4078], ["Ge", 0.7192, 0.7581, 0.3996], ["Ge", 0.1255, 0.3744, 0.3593], ["Ge", 0.3806, 0.1059, 0.3696], ["Ge", 0.0829, 0.9047, 0.3622], ["Ge", 0.3759, 0.6461, 0.3546], ["Ge", 0.6178, 0.3691, 0.3619], ["Ge", 0.8717, 0.1266, 0.366], ["Ge", 0.6083, 0.9146, 0.3651], ["Ge", 0.8421, 0.6327, 0.3561], ["Ge", 0.9957, 0.2465, 0.3223], ["Ge", 0.2497, 0.995, 0.3242], ["Ge", 0.9941, 0.7488, 0.3215], ["Ge", 0.2505, 0.5033, 0.3202], ["Ge", 0.4978, 0.2368, 0.3235], ["Ge", 0.7516, 0.0037, 0.3219], ["Ge", 0.5189, 0.7669, 0.3207], ["Ge", 0.7367, 0.4916, 0.3187], ["Ge", 0.125, 0.125, 0.281], ["Ge", 0.375, 0.375, 0.281], ["Ge", 0.125, 0.625, 0.281], ["Ge", 0.375, 0.875, 0.281], ["Ge", 0.625, 0.125, 0.281], ["Ge", 0.875, 0.375, 0.281], ["Ge", 0.625, 0.625, 0.281], ["Ge", 0.875, 0.875, 0.281], ["Ge", 0.0, 0.0, 0.2409], ["Ge", 0.25, 0.25, 0.2409], ["Ge", 0.0, 0.5, 0.2409], ["Ge", 0.25, 0.75, 0.2409], ["Ge", 0.5, 0.0, 0.2409], ["Ge", 0.75, 0.25, 0.2409], ["Ge", 0.5, 0.5, 0.2409], ["Ge", 0.75, 0.75, 0.2409], ["Ge", 0.125, 0.375, 0.2007], ["Ge", 0.375, 0.125, 0.2007], ["Ge", 0.125, 0.875, 0.2007], ["Ge", 0.375, 0.625, 0.2007], ["Ge", 0.625, 0.375, 0.2007], ["Ge", 0.875, 0.125, 0.2007], ["Ge", 0.625, 0.875, 0.2007], ["Ge", 0.875, 0.625, 0.2007], ["Ge", 0.0, 0.25, 0.1606], ["Ge", 0.25, 0.0, 0.1606], ["Ge", 0.0, 0.75, 0.1606], ["Ge", 0.25, 0.5, 0.1606], ["Ge", 0.5, 0.25, 0.1606], ["Ge", 0.75, 0.0, 0.1606], ["Ge", 0.5, 0.75, 0.1606], ["Ge", 0.75, 0.5, 0.1606], ["Ge", 0.125, 0.125, 0.1204], ["Ge", 0.375, 0.375, 0.1204], ["Ge", 0.125, 0.625, 0.1204], ["Ge", 0.375, 0.875, 0.1204], ["Ge", 0.625, 0.125, 0.1204], ["Ge", 0.875, 0.375, 0.1204], ["Ge", 0.625, 0.625, 0.1204], ["Ge", 0.875, 0.875, 0.1204], ["Ge", 0.0013, 0.0007, 0.0795], ["Ge", 0.2501, 0.2473, 0.0775], ["Ge", 0.0022, 0.4985, 0.079], ["Ge", 0.2513, 0.7452, 0.0838], ["Ge", 0.5002, 0.003, 0.0786], ["Ge", 0.7458, 0.2571, 0.0825], ["Ge", 0.4986, 0.4999, 0.0788], ["Ge", 0.7531, 0.749, 0.0802], ["Ge", 0.1232, 0.3711, 0.0365], ["Ge", 0.3769, 0.1265, 0.0343], ["Ge", 0.1371, 0.869, 0.0433], ["Ge", 0.3627, 0.6223, 0.0411], ["Ge", 0.6296, 0.3785, 0.0383], ["Ge", 0.8693, 0.1351, 0.0438], ["Ge", 0.6313, 0.8753, 0.0408], ["Ge", 0.8815, 0.6304, 0.039], ["Ge", 0.9643, 0.2727, 0.0], ["Ge", 0.2783, 0.9606, 0.0001], ["Ge", 0.037, 0.7303, 0.0014], ["Ge", 0.23, 0.5126, 0.9968], ["Ge", 0.5354, 0.2311, 0.9978], ["Ge", 0.7381, 0.0233, 0.0037], ["Ge", 0.4838, 0.7612, 0.0077], ["Ge", 0.7725, 0.4942, 0.9987], ["O", 0.493, 0.8953, 0.5378], ["O", 0.2915, 0.287, 0.4467], ["O", 0.3974, 0.8699, 0.9812], ["O", 0.2685, 0.9186, 0.5514], ["O", 0.1015, 0.61, 0.6772], ["Si", 0.7343, 0.6911, 0.7759], ["O", 0.0011, 0.0268, 0.4992], ["O", 0.1778, 0.9813, 0.9628], ["La", 0.192, 0.2947, 0.6044], ["O", 0.6881, 0.2564, 0.6575], ["O", 0.6533, 0.3223, 0.8904], ["O", 0.0194, 0.7576, 0.627], ["O", 0.9879, 0.1835, 0.9601], ["O", 0.574, 0.4269, 0.625], ["Si", 0.7673, 0.5886, 0.6968], ["O", 0.8977, 0.2599, 0.6951], ["O", 0.4029, 0.2476, 0.511], ["Si", 0.3913, 0.5732, 0.5558], ["O", 0.2695, 0.1088, 0.6307], ["O", 0.1186, 0.2008, 0.722], ["O", 0.8746, 0.6948, 0.8855], ["O", 0.5905, 0.6801, 0.4157], ["Si", 0.4494, 0.6367, 0.8865], ["O", 0.488, 0.6579, 0.843], ["Si", 0.9073, 0.0887, 0.9365], ["O", 0.4195, 0.2206, 0.8179], ["Si", 0.5542, 0.636, 0.4584], ["O", 0.8274, 0.6972, 0.8102], ["O", 0.5946, 0.1098, 0.7842], ["O", 0.8824, 0.395, 0.9796], ["O", 0.3749, 0.9907, 0.6824], ["O", 0.8654, 0.4619, 0.488], ["O", 0.6777, 0.6107, 0.4798], ["O", 0.2717, 0.5549, 0.5313], ["O", 0.0451, 0.5284, 0.5272], ["O", 0.5314, 0.9542, 0.4624], ["O", 0.7836, 0.1992, 0.8392], ["O", 0.2584, 0.5005, 0.7187], ["Si", 0.3147, 0.9763, 0.6406], ["La", 0.303, 0.2018, 0.6971], ["O", 0.0056, 0.5759, 0.8446], ["Si", 0.0528, 0.1419, 0.4803], ["O", 0.1702, 0.1921, 0.502], ["O", 0.653, 0.2764, 0.5765], ["O", 0.3403, 0.8603, 0.4207], ["O", 0.3215, 0.0656, 0.4673], ["Si", 0.6788, 0.3318, 0.6173], ["O", 0.1564, 0.6516, 0.4772], ["Si", 0.5041, 0.5737, 0.8067], ["Si", 0.929, 0.6972, 0.8432], ["Si", 0.0377, 0.2945, 0.6999], ["O", 0.7501, 0.5735, 0.9545], ["O", 0.5415, 0.3154, 0.9565], ["La", 0.8511, 0.9137, 0.7291], ["La", 0.4963, 0.911, 0.7311], ["O", 0.3952, 0.5877, 0.7766], ["O", 0.0033, 0.8944, 0.6855], ["O", 0.1587, 0.411, 0.8998], ["O", 0.2945, 0.815, 0.8431], ["O", 0.7575, 0.4483, 0.6973], ["O", 0.6929, 0.2585, 0.7317], ["O", 0.1136, 0.6076, 0.9789], ["O", 0.8088, 0.3929, 0.6203], ["O", 0.2494, 0.5277, 0.4209], ["O", 0.394, 0.7117, 0.5687], ["O", 0.8708, 0.6833, 0.5109], ["Si", 0.0892, 0.9048, 0.9358], ["O", 0.1038, 0.6432, 0.7481], ["O", 0.3099, 0.8583, 0.7676], ["O", 0.0337, 0.6061, 0.417], ["O", 0.2001, 0.8872, 0.6501], ["O", 0.2665, 0.396, 0.8213], ["Si", 0.7618, 0.3063, 0.6938], ["La", 0.581, 0.3419, 0.5192], ["O", 0.8696, 0.6372, 0.669], ["Si", 0.1513, 0.6241, 0.523], ["O", 0.5296, 0.1415, 0.9063], ["O", 0.9449, 0.029, 0.8256], ["O", 0.4908, 0.5121, 0.7144], ["O", 0.9959, 0.5298, 0.6161], ["O", 0.1707, 0.9797, 0.8148], ["O", 0.5503, 0.6447, 0.9818], ["O", 0.4363, 0.7409, 0.7043], ["O", 0.6779, 0.0279, 0.7197], ["O", 0.6893, 0.8194, 0.7622], ["O", 0.3964, 0.1033, 0.7499], ["O", 0.8188, 0.1593, 0.9092], ["Si", 0.6909, 0.1307, 0.7511], ["O", 0.4774, 0.5178, 0.4509], ["Si", 0.5026, 0.6285, 0.6872], ["Si", 0.8852, 0.1505, 0.8102], ["La", 0.0725, 0.9218, 0.5507], ["O", 0.1156, 0.7332, 0.547], ["O", 0.0369, 0.4254, 0.7213], ["La", 0.9531, 0.5373, 0.9126], ["O", 0.6538, 0.7972, 0.9381], ["O", 0.8257, 0.0036, 0.9631], ["O", 0.6448, 0.6514, 0.6837], ["O", 0.3375, 0.5533, 0.891], ["O", 0.6124, 0.0981, 0.9847], ["O", 0.0214, 0.9827, 0.6113], ["Si", 0.436, 0.456, 0.6308], ["Si", 0.4525, 0.1121, 0.7913], ["O", 0.405, 0.7626, 0.9039], ["O", 0.8905, 0.384, 0.4194], ["O", 0.6862, 0.8321, 0.5022], ["O", 0.6889, 0.2767, 0.4553], ["Si", 0.3799, 0.4937, 0.7419], ["O", 0.5, 0.437, 0.8197], ["Si", 0.036, 0.9294, 0.8105], ["O", 0.1679, 0.8266, 0.9068], ["O", 0.4842, 0.737, 0.4815], ["La", 0.1733, 0.8098, 0.7222], ["O", 0.3484, 0.9744, 0.8973], ["O", 0.4041, 0.3758, 0.3873], ["Si", 0.9064, 0.5481, 0.5224], ["O", 0.1082, 0.3113, 0.6602], ["O", 0.0004, 0.9992, 0.9162], ["Si", 0.3846, 0.857, 0.5669], ["O", 0.5652, 0.5956, 0.9096], ["O", 0.8062, 0.7664, 0.4419], ["Si", 0.7636, 0.7263, 0.4841], ["Si", 0.2968, 0.8488, 0.8877], ["Si", 0.5296, 0.2801, 0.9111], ["O", 0.3617, 0.352, 0.6504], ["O", 0.4023, 0.3401, 0.8999], ["Si", 0.1196, 0.5402, 0.718], ["La", 0.0769, 0.3884, 0.8344], ["Si", 0.6347, 0.6603, 0.9442], ["O", 0.4011, 0.91, 0.6102], ["O", 0.6262, 0.6045, 0.7861], ["O", 0.081, 0.428, 0.4584], ["O", 0.388, 0.3603, 0.7591], ["O", 0.0123, 0.8116, 0.8351], ["O", 0.0179, 0.8997, 0.7657], ["Si", 0.5449, 0.8593, 0.4973], ["O", 0.8036, 0.6395, 0.7384], ["O", 0.364, 0.4786, 0.591], ["Si", 0.3031, 0.1996, 0.4834], ["O", 0.5043, 0.521, 0.5346], ["O", 0.8447, 0.5008, 0.56], ["O", 0.8834, 0.3695, 0.8822], ["Si", 0.7836, 0.2678, 0.8801], ["O", 0.3015, 0.4506, 0.9578], ["Si", 0.3897, 0.3541, 0.8064], ["Si", 0.9177, 0.4306, 0.5938], ["Si", 0.9488, 0.3776, 0.4634], ["O", 0.9531, 0.247, 0.4794], ["Si", 0.055, 0.8896, 0.6425], ["Si", 0.2963, 0.9119, 0.8095], ["Si", 0.9949, 0.6324, 0.6469], ["La", 0.5382, 0.9536, 0.9137], ["O", 0.9789, 0.2496, 0.8023], ["O", 0.0083, 0.8106, 0.9596], ["O", 0.0083, 0.3311, 0.5812], ["O", 0.4161, 0.9926, 0.8145], ["O", 0.8185, 0.1029, 0.771], ["O", 0.0769, 0.1124, 0.4349], ["Si", 0.1346, 0.555, 0.4454], ["O", 0.4383, 0.5879, 0.6488], ["Si", 0.2946, 0.4315, 0.9111]]}, "definitions": "The barrier for holes is the channel's valence edge less the insulator's, and that for electrons is the insulator's conduction edge less the channel's. By our own rule, the glass's valence edge passes over one filled level for every 20 anions, which in oxides usually puts it 0.2 to 0.7 eV under the highest, and with nitrogen can put it further. Its conduction edge passes over up to as many empty levels that are spread over fewer than ten atoms.", "run_times": ["r²SCAN and HSE06 on the channel's crystal in our DFT code (8 atoms): 44 s on 16 vCPUs (Intel Xeon).", "melt, quench and vibrations of the glass with PET-MAD, 6 runs (116 atoms): 2,178 to 2,872 s each on 4 vCPUs (AMD EPYC).", "r²SCAN relaxation of the glass in our DFT code, 6 runs (116 atoms): 149 to 492 s each on 16 vCPUs (AMD EPYC).", "levels of the glass in our DFT code, once with HSE06 and twice with dielectric-dependent PBE0, 6 runs (116 atoms): 288 to 485 s each on 16 vCPUs (AMD EPYC, Intel Xeon).", "melt and quench of the insulator on the channel with PET-MAD, 10 runs (249 atoms): 640 to 3,905 s each on 16 vCPUs (AMD EPYC, Intel Xeon).", "r²SCAN relaxation of the stack in our DFT code, 10 runs (249 atoms): 284 to 682 s each on 16 vCPUs (AMD EPYC, Intel Xeon)."]}